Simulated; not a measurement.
{"material": "amorphous Hf₀.₉Si₀.₁O₂ on monolayer WS₂", "family": "amorphous insulators on monolayer channels", "design": {"channel": "WS2", "host": "Hf", "guest": "Si", "share": 0.1, "nitrogen": 0}, "what": "one cell of amorphous Hf₀.₉Si₀.₁O₂", "formula": "Hf30O66Si3", "method": "Quenched from the melt with the learned potential PET-MAD, which also gave the vibrations, and relaxed with its cell in r²SCAN (our DFT code). The gap with vibrations is from one snapshot, so its difference from the gap at rest is noisy. A gap is at Γ. It passes over one filled level for every 20 anions, and up to as many empty ones that are spread over fewer than ten atoms. The optical permittivity is from r²SCAN in VASP.", "check_against_measurements": {"summary": "This method failed its check, against 20 barriers for holes by photoemission on MoS₂ and WS₂ of one or more layers. A change of insulator was 1.31 eV off (root mean square), where 0.5 was allowed and predicting no change gives 1.28. The values were 1.0 eV off, and the worst, one each of TiO₂ and ZnO, 2.5 eV. Three changes of channel on silica were 0.95 eV off, against 0.57. Six conduction edges by internal photoemission were from 0.4 eV too low to 1.4 eV too high. These figures are from before hydrogen was tethered to the anions in the melt. The channel's gap, which the barrier for electrons subtracts, is unchecked, as are the density, the permittivity and the bonds.", "properties": {}}, "caveats": ["By our own rule, a cell is partly crystallised if its cations' strongest Bragg peak is over half a perfect crystal's. Glassy ones have 0.15 to 0.4 of it, and some lie between.", "The hybrid's gaps of these glasses can miss those of real films by about 2 eV either way. Silica's is 9.9 eV against a measured 8.9 (Afanas'ev and Stesmans, 2000)."], "quench_ps": 13.8, "partly_crystallised": false, "density_g_cm3": 7.673, "optical_permittivity_zz": 3.608, "gap_ev": {"r2scan": 4.45, "hse06": 5.526, "dielectric_dependent_pbe0": 6.54, "dielectric_dependent_pbe0_with_vibrations": 6.087}, "cations": {"Hf": {"anions_around": 6.067, "median_bond_angstrom": 2.095}, "Si": {"anions_around": 4.0, "median_bond_angstrom": 1.628}}, "largest_force_left_ev_angstrom": 0.049, "structure_from_learned_potential": {"lattice_angstrom": [[11.205, 0.0, 0.0], [0.0, 11.205, 0.0], [0.0, 0.0, 11.205]], "sites_fractional": [["Hf", 0.7142, 0.4868, 0.6663], ["O", 0.878, 0.4241, 0.6339], ["O", 0.3253, 0.5495, 0.8954], ["O", 0.3095, 0.0105, 0.8454], ["Hf", 0.3035, 0.8866, 0.4373], ["Hf", 0.7257, 0.6295, 0.914], ["Hf", 0.3808, 0.2236, 0.4041], ["Hf", 0.3809, 0.548, 0.5777], ["O", 0.9073, 0.6209, 0.8824], ["O", 0.6729, 0.9304, 0.1331], ["O", 0.6837, 0.6591, 0.7283], ["Hf", 0.1152, 0.6549, 0.3927], ["O", 0.3885, 0.3676, 0.5392], ["O", 0.1378, 0.8442, 0.363], ["O", 0.1667, 0.4251, 0.0922], ["Hf", 0.9905, 0.9595, 0.3697], ["Hf", 0.346, 0.0237, 0.681], ["O", 0.765, 0.0924, 0.5789], ["Hf", 0.736, 0.3107, 0.9708], ["O", 0.7783, 0.6394, 0.0875], ["O", 0.8893, 0.5985, 0.3173], ["O", 0.6769, 0.827, 0.5123], ["O", 0.173, 0.5867, 0.2388], ["O", 0.474, 0.0849, 0.0614], ["O", 0.2227, 0.5264, 0.6814], ["Hf", 0.5676, 0.7673, 0.6442], ["O", 0.9265, 0.881, 0.522], ["O", 0.7361, 0.8099, 0.9362], ["Hf", 0.823, 0.7287, 0.4432], ["Hf", 0.0304, 0.9232, 0.6585], ["Hf", 0.2451, 0.6692, 0.7932], ["O", 0.7151, 0.4539, 0.8532], ["O", 0.5103, 0.6467, 0.5035], ["O", 0.2456, 0.2019, 0.9981], ["Hf", 0.4863, 0.4572, 0.8949], ["Hf", 0.9044, 0.4595, 0.4536], ["O", 0.8387, 0.2414, 0.8243], ["Hf", 0.1948, 0.352, 0.7283], ["O", 0.3589, 0.3175, 0.7944], ["O", 0.5594, 0.2835, 0.9067], ["Hf", 0.8777, 0.2413, 0.2229], ["O", 0.1684, 0.6857, 0.9676], ["O", 0.8798, 0.8351, 0.3037], ["O", 0.7512, 0.5643, 0.5036], ["O", 0.4147, 0.5954, 0.1895], ["Si", 0.9054, 0.115, 0.8567], ["Hf", 0.503, 0.2799, 0.6681], ["O", 0.7262, 0.1906, 0.1217], ["O", 0.0823, 0.4699, 0.4176], ["O", 0.5008, 0.1614, 0.5275], ["O", 0.0648, 0.2786, 0.6188], ["O", 0.2709, 0.6597, 0.4763], ["Hf", 0.4915, 0.4007, 0.1983], ["O", 0.109, 0.7884, 0.7642], ["O", 0.682, 0.7102, 0.2857], ["Hf", 0.6239, 0.0136, 0.5198], ["Hf", 0.0876, 0.2727, 0.0157], ["O", 0.8972, 0.8599, 0.7797], ["O", 0.6533, 0.4232, 0.0994], ["O", 0.651, 0.9024, 0.7363], ["O", 0.4196, 0.8242, 0.3253], ["O", 0.4566, 0.913, 0.5779], ["O", 0.1904, 0.2504, 0.4123], ["O", 0.0014, 0.1217, 0.96], ["O", 0.0623, 0.0659, 0.5068], ["O", 0.3222, 0.0529, 0.3977], ["Hf", 0.1611, 0.3933, 0.276], ["O", 0.5839, 0.4996, 0.3149], ["Hf", 0.8616, 0.2343, 0.6218], ["Hf", 0.5098, 0.676, 0.3209], ["O", 0.3356, 0.3783, 0.2974], ["Hf", 0.7407, 0.5355, 0.228], ["O", 0.9118, 0.0754, 0.2721], ["Hf", 0.2725, 0.5639, 0.0749], ["O", 0.0577, 0.2633, 0.2071], ["O", 0.5159, 0.4734, 0.7015], ["O", 0.6775, 0.3107, 0.6355], ["Hf", 0.6002, 0.0796, 0.1825], ["O", 0.7899, 0.0316, 0.8859], ["O", 0.3969, 0.6985, 0.7041], ["Hf", 0.7962, 0.814, 0.14], ["O", 0.9031, 0.2732, 0.4538], ["O", 0.8143, 0.3895, 0.2994], ["O", 0.6258, 0.0338, 0.3535], ["O", 0.0943, 0.3612, 0.8605], ["O", 0.9773, 0.6559, 0.5105], ["O", 0.8957, 0.3269, 0.0573], ["O", 0.5529, 0.6085, 0.9458], ["Hf", 0.0021, 0.7556, 0.9156], ["O", 0.504, 0.2327, 0.27], ["O", 0.2526, 0.171, 0.6224], ["Hf", 0.3971, 0.155, 0.9248], ["O", 0.4832, 0.122, 0.7512], ["O", 0.3997, 0.413, 0.0483], ["Si", 0.136, 0.188, 0.53], ["O", 0.2131, 0.9175, 0.6048], ["O", 0.9683, 0.082, 0.7269], ["Si", 0.7627, 0.9019, 0.8285], ["O", 0.9492, 0.8423, 0.0573]]}, "structure_after_r2scan": {"lattice_angstrom": [[10.948, 0.024, -0.081], [0.024, 11.472, 0.097], [-0.081, 0.097, 11.194]], "sites_fractional": [["Hf", 0.7139, 0.4881, 0.6675], ["O", 0.8798, 0.4228, 0.6368], ["O", 0.3204, 0.5413, 0.8889], ["O", 0.3106, 0.0138, 0.8486], ["Hf", 0.3049, 0.8963, 0.4359], ["Hf", 0.7237, 0.631, 0.9131], ["Hf", 0.382, 0.2225, 0.4002], ["Hf", 0.3782, 0.5408, 0.5722], ["O", 0.9085, 0.6242, 0.8793], ["O", 0.6866, 0.942, 0.1318], ["O", 0.6821, 0.6577, 0.7267], ["Hf", 0.111, 0.6554, 0.3814], ["O", 0.3902, 0.3644, 0.5343], ["O", 0.139, 0.8439, 0.3629], ["O", 0.1644, 0.4222, 0.09], ["Hf", 0.9898, 0.9593, 0.3713], ["Hf", 0.3485, 0.0252, 0.685], ["O", 0.7638, 0.0939, 0.5824], ["Hf", 0.7402, 0.3141, 0.9746], ["O", 0.7791, 0.642, 0.0863], ["O", 0.8965, 0.6101, 0.3196], ["O", 0.6751, 0.8253, 0.5111], ["O", 0.1654, 0.583, 0.2296], ["O", 0.4749, 0.0804, 0.0668], ["O", 0.2184, 0.5181, 0.6747], ["Hf", 0.563, 0.7636, 0.64], ["O", 0.9254, 0.8819, 0.5236], ["O", 0.7285, 0.8088, 0.9347], ["Hf", 0.8254, 0.7313, 0.446], ["Hf", 0.0295, 0.9265, 0.6612], ["Hf", 0.2384, 0.6584, 0.7847], ["O", 0.7152, 0.4559, 0.8557], ["O", 0.514, 0.6409, 0.5065], ["O", 0.2507, 0.2042, 0.0002], ["Hf", 0.486, 0.4538, 0.8937], ["Hf", 0.9078, 0.4634, 0.4574], ["O", 0.8332, 0.237, 0.827], ["Hf", 0.1914, 0.3481, 0.7265], ["O", 0.3596, 0.3156, 0.7928], ["O", 0.559, 0.2831, 0.9176], ["Hf", 0.8818, 0.2454, 0.2322], ["O", 0.1696, 0.6812, 0.9614], ["O", 0.8781, 0.8388, 0.3049], ["O", 0.7553, 0.567, 0.505], ["O", 0.4123, 0.5967, 0.1895], ["Si", 0.9021, 0.1126, 0.8604], ["Hf", 0.5018, 0.278, 0.6655], ["O", 0.7288, 0.198, 0.1287], ["O", 0.0854, 0.4726, 0.4171], ["O", 0.4988, 0.1573, 0.5292], ["O", 0.059, 0.2751, 0.6164], ["O", 0.2746, 0.6417, 0.4596], ["Hf", 0.4958, 0.4024, 0.2006], ["O", 0.1108, 0.7898, 0.7613], ["O", 0.6792, 0.7111, 0.2824], ["Hf", 0.6242, 0.0091, 0.5238], ["Hf", 0.0883, 0.2711, 0.0175], ["O", 0.8949, 0.8616, 0.7808], ["O", 0.6581, 0.4272, 0.1029], ["O", 0.6465, 0.9005, 0.7311], ["O", 0.422, 0.823, 0.3329], ["O", 0.4545, 0.9139, 0.5777], ["O", 0.1891, 0.2514, 0.4151], ["O", 0.9965, 0.1231, 0.9683], ["O", 0.0576, 0.0683, 0.5083], ["O", 0.321, 0.0564, 0.3879], ["Hf", 0.1586, 0.3956, 0.2741], ["O", 0.5877, 0.501, 0.3171], ["Hf", 0.8571, 0.2359, 0.6224], ["Hf", 0.5053, 0.6736, 0.3228], ["O", 0.3356, 0.3777, 0.2959], ["Hf", 0.7444, 0.5416, 0.2275], ["O", 0.9091, 0.081, 0.2822], ["Hf", 0.2704, 0.5601, 0.0705], ["O", 0.0638, 0.2589, 0.2096], ["O", 0.5154, 0.4686, 0.7003], ["O", 0.6779, 0.3143, 0.6343], ["Hf", 0.6062, 0.0818, 0.1859], ["O", 0.7855, 0.0279, 0.885], ["O", 0.3902, 0.6931, 0.6968], ["Hf", 0.7963, 0.8136, 0.1397], ["O", 0.89, 0.2782, 0.4518], ["O", 0.8383, 0.4055, 0.2914], ["O", 0.6218, 0.0308, 0.3569], ["O", 0.0909, 0.3547, 0.8581], ["O", 0.9844, 0.6594, 0.5133], ["O", 0.9008, 0.3292, 0.0606], ["O", 0.5486, 0.6043, 0.9431], ["Hf", 0.0031, 0.7567, 0.9137], ["O", 0.5092, 0.236, 0.2696], ["O", 0.2514, 0.1698, 0.6261], ["Hf", 0.4015, 0.1532, 0.9275], ["O", 0.4873, 0.1245, 0.7538], ["O", 0.4007, 0.4179, 0.0506], ["Si", 0.1336, 0.1867, 0.5307], ["O", 0.2141, 0.9234, 0.6037], ["O", 0.9703, 0.0807, 0.7339], ["Si", 0.7578, 0.9019, 0.8285], ["O", 0.9528, 0.8354, 0.0588]]}, "run_times": ["r²SCAN and HSE06 on the channel in our DFT code, 2 runs (3 to 12 atoms): 22 to 28 s each on 16 vCPUs (AMD EPYC, Intel Xeon).", "melt, quench and vibrations of the glass with PET-MAD, 6 runs (99 atoms): 1,576 to 2,757 s each on 4 vCPUs (AMD EPYC).", "r²SCAN relaxation of the glass in our DFT code, 6 runs (99 atoms): 158 to 299 s each on 16 vCPUs (AMD EPYC, Intel Xeon).", "levels of the glass in our DFT code, once with HSE06 and twice with dielectric-dependent PBE0, 6 runs (99 atoms): 419 to 753 s each on 16 vCPUs (AMD EPYC, Intel Xeon).", "melt and quench of the film with PET-MAD, 16 runs (123 atoms): 737 to 2,348 s each on 4 vCPUs (AMD EPYC, Intel Xeon).", "relaxation of the sheet on the film with PET-MAD and D3, 16 runs (159 atoms): 462 to 826 s each on 4 vCPUs (AMD EPYC).", "r²SCAN+rVV10 relaxation of the stack in our DFT code, 16 runs (159 atoms): 73 to 195 s each on 16 vCPUs (AMD EPYC, Intel Xeon)."]}